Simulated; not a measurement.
{"fragment": "cyclo[CCHCHCHCHCHCHCH]", "formula": "C8H7", "face": "η₂-CuAl(001)", "about": "Part of a network of reactions for the thermal atomic layer deposition of CuAl on itself. The slab was cut from the crystal at rev-vdW-DF2's lattice (a = 12.064, b = 4.085, c = 6.914 Å), and is 11.3 Å thick, with its lowest 70% of atoms held and Al and Cu outermost. That cell is monoclinic, with β = 124.9°. In rev-vdW-DF2 it had the lowest surface energy of 43 endings of 6 low-index faces that aren't polar, each in its smallest cell, at chemical potentials midway between those of the film's equilibria with its two neighbouring solids. In rev-vdW-DF2's tests of this slab with Cl, CO and an adatom, a finer k-mesh than the energies' moved an energy of adsorption by up to 0.02 eV (1.6%), a wider cell (where the site was the same) by 0.01 eV (1.1%), and more held layers by 0.05 eV (3.6%), where the percentages are of those energies' mean size. The film is taken to be this form of the crystal, though it may grow in another, or be amorphous.", "method": "Plane-wave PAW DFT. rev-vdW-DF2 made the structures and vibrations, from starts that learned potentials proposed, and r²SCAN+rVV10, optB88-vdW and RPBE are single points on those structures. optB88-vdW is close kin to rev-vdW-DF2, so their agreement shows little, and RPBE has no dispersion, so it binds large fragments too weakly. A star marks what is adsorbed. Each fragment is alone in its cell on a clean face, where a film that grows is crowded and rough. Energies are electronic, with no zero-point energy unless they say so. The slab is Al60Cu55, with its lowest 80 atoms held, in a cell of 1.23 nm² by 27.5 Å, with a dipole correction. Its k-mesh is 2×2 shifted for structures and 3×3 shifted for energies, which are extrapolated from a Gaussian smearing of 0.2 eV. Each energy had a search for lower electronic states. rev-vdW-DF2's also tested for a magnet, and the other methods have spin only where it found one. Free molecules and solids were relaxed in rev-vdW-DF2 too, in cells and meshes of their own, and each method has one cutoff for them and the slab. Atoms count as bonded within 1.22 times the sum of their covalent radii plus 0.1 Å, and hollows of different stacking aren't told apart. Wavenumbers are with the slab held still, so by the reduced mass the stretch of a bond to one of its atoms is too low, by up to about half where that atom is much the lighter.", "search": "The learned potential PET-MAD relaxed 112 starts, which were made by docking it at random sites. It then tried 96 changes to the lowest. Another learned potential relaxed 144 more starts. DFT relaxed 5 of the proposed structures.", "known_errors": ["Against 9 binding energies of H, O and small molecules on Ru, Rh and Ir, derived from measurements, the mean absolute error was 0.33 eV (29% of the mean size) in rev-vdW-DF2, 0.49 (43%) in r²SCAN+rVV10, 0.33 (29%) in optB88-vdW and 0.29 (25%) in RPBE. In rev-vdW-DF2, all of them were too strong. RPBE's error is mostly that of NH₃ and two alkanes, which it binds too weakly or not at all. In rev-vdW-DF2, 7 differences between them of over 0.2 eV (0.61 on average) were 25% off, and 100% had the right sign. So rev-vdW-DF2 missed our pass mark (0.2 eV and 25%, with differences under 50% off and 85% right in sign). Trends between faces are barely tested. No measured case had a halogen, a precursor or a large ligand, or was on Mo or a compound.", "A random 75 early fragments were searched again, about three times as hard and from another seed. In rev-vdW-DF2 that found a state over 0.1 eV lower (3% of a mean formation energy) in 6 of them, by at most 0.8 eV. The larger ones among them had had about 50 to 65 starts on PET-MAD, where later ones have 112."], "first_starts_that_became_something_else_on_PET-MAD": {"[CH]1[CH][C]2[CH][CH][CH][CH]2[CH]1*": 7, "[C]1[CH][CH][CH]2[CH][CH][CH][CH]12*": 4, "[CH]1[CH][CH][C]2[CH][CH]2[CH][CH]1*": 3, "[C]1[CH][CH]2[CH][CH][CH][CH]2[CH]1*": 3, "others": 3}, "formation_energy_eV": {"reaction": "8 CH4(g) → cyclo[CCHCHCHCHCHCHCH]* + 12.5 H2(g)", "rev-vdW-DF2": 8.96, "r²SCAN+rVV10": 10.32, "optB88-vdW": 8.71, "RPBE": 11.14, "range": "2.43 eV, 25% of their mean size (1.61 eV without RPBE)", "signs": "agree"}, "in_rev-vdW-DF2": {"bonded": "C to 1 Al (×5)", "bonds_to_the_slab_Å": {"C1–Al(s)": [2.01], "C2–Al(s)": [2.21], "C4–Al(s)": [2.47], "C12–Al(s)": [2.47], "C14–Al(s)": [2.21]}, "own_bonds_Å": {"C1–C2": 1.43, "C2–C4": 1.44, "C4–C6": 1.4, "C6–C8": 1.4, "C8–C10": 1.4, "C10–C12": 1.4, "C1–C14": 1.43, "C12–C14": 1.44}, "bader_charge_e": -1.81, "bader_charges_e": {"C1": -0.64, "C2": -0.37, "C4": -0.15, "C6": -0.05, "C8": -0.04, "C10": -0.05, "C12": -0.15, "C14": -0.37}, "work_function_eV": {"clean": 4.09, "with_it": 4.4}, "largest_move_of_a_slab_atom_Å": 0.43, "poses_and_their_eV_above_it_on_the_structures_mesh": [["C to 1 Al (×5)", 0.0], ["C to 1 Al (×5)", 0.02], ["C to 1 Al (×3); C to 1 Cu", 0.24], ["C to 1 Al and 1 Cu; C to 1 Al (×3)", 0.25], ["C to 1 Al (×3); C to 1 Cu", 0.35]], "structure_Å": "C1 0.00 0.00 1.69; C2 1.37 -0.23 2.02; H3 1.64 -1.30 1.91; C4 2.43 0.51 2.64; H5 3.31 -0.11 2.83; C6 2.60 1.85 3.02; H7 3.63 2.07 3.34; C8 1.75 2.96 3.12; H9 2.29 3.87 3.44; C10 0.37 3.17 3.02; H11 0.06 4.18 3.34; C12 -0.72 2.38 2.64; H13 -1.69 2.85 2.83; C14 -0.86 1.09 2.02; H15 -1.93 0.81 1.92; Al(s) -0.73 -1.23 0.27; Al(s) 2.45 0.33 0.17; Al(s) -0.90 2.31 0.17"}, "run_times": ["a search for a fragment's poses with the learned potential PET-MAD (130 atoms): 814 s on 16 vCPUs (AMD EPYC).", "relaxations with a learned potential, and not DFT (130 atoms): 33 s on one shared H100.", "rev-vdW-DF2 relaxation of a slab, 6 runs (115 to 130 atoms): 109 to 276 s each on 16 vCPUs (AMD EPYC, Intel Xeon).", "rev-vdW-DF2 single point on a slab, with a search for lower electronic states, 3 runs (115 to 130 atoms): 61 to 696 s each on 16 vCPUs (AMD EPYC, Intel Xeon).", "r²SCAN+rVV10 single point on a slab, with a search for lower electronic states, 2 runs (115 to 130 atoms): 171 to 245 s each on 16 vCPUs (AMD EPYC).", "optB88-vdW single point on a slab, with a search for lower electronic states, 2 runs (115 to 130 atoms): 64 to 266 s each on 16 vCPUs (AMD EPYC, Intel Xeon).", "RPBE single point on a slab, with a search for lower electronic states, 2 runs (115 to 130 atoms): 43 to 118 s each on 16 vCPUs (AMD EPYC, Intel Xeon).", "rev-vdW-DF2 force constants of an adsorbate by finite differences in the DFT code, 3 runs (130 atoms): 908 to 1,254 s each on 16 vCPUs (AMD EPYC, Intel Xeon)."]}